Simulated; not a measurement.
{"formula": "BaRuSi", "space_group": "Cmcm", "property": "one free layer's structure and bands, and the energy to peel it off the crystal", "method": {"name": "r²SCAN+rVV10", "program": "dft", "known_error": "In our tests its exfoliation energies lay within the wide scatter of measurements for three crystals and 35% under the one measurement for a fourth, and of gapless layers only graphene has been compared, whose work function it put 0.3 eV too low."}, "notes": ["The layer's values leave out spin–orbit coupling.", "The layer was relaxed with about 14 Å of vacuum between its images, keeping its symmetry, and wasn't tested for distortions or unstable vibrations. Its cell is converged to about 0.3% by its stress, with any steps made between relaxations in fixed cells.", "The space group and the ground state are the bulk crystal's, as are the sizes of the errors in the later notes, though their warnings about the method hold for the layer too."], "caution": "Some of these results are doubtful; see the notes after them.", "values": {"exfoliation_energy_meV_per_Å2": 26.5, "exfoliation_energy_meV_per_atom": 80, "exfoliation_energy_from_a_better_stacking_meV_per_Å2": 29.0, "layer_band_gap_eV": 0.0, "layer_states_at_fermi_level_per_eV_per_atom": 0.38, "layer_work_function_eV": 2.47, "layer_magnetic_order": "none", "layer_thickness_between_outermost_nuclei_Å": 5.14, "layer_strain_when_freed_percent": {"least": -0.2, "greatest": 0.6}, "layer_spacing_in_the_crystal_Å": 9.54, "shortest_contact_between_layers_Å": 4.77}, "structure": {"free_layer": {"layer_group_in_its_standard_setting": "p4/nmm", "cell": {"a": 4.279, "b": 4.279, "gamma": 90.0}, "columns": ["element", "x", "y", "height_Å"], "atoms": [["Ba", 0.5, 0.5, -2.568], ["Ba", 0.0, 0.0, 2.568], ["Ru", 0.0, 0.5, 0.0], ["Ru", 0.5, 0.0, 0.0], ["Si", 0.0, 0.0, -1.042], ["Si", 0.5, 0.5, 1.042]], "relaxed_in": "r²SCAN+rVV10"}, "bulk_crystal": {"cell": {"a": 4.254, "b": 19.082, "c": 4.288}, "sites": [["Ba", "4c", 0, 0.1116, 0.25], ["Ru", "4c", 0, 0.7497, 0.25], ["Si", "4c", 0, 0.3031, 0.25]], "relaxed_in": "r²SCAN+rVV10", "starting_structure": "a calculated one from the Alexandria database"}}, "ground_state": {"method": "r²SCAN+rVV10", "program": "dft", "energy_above_hull_meV_per_atom": 8, "magnetic_order": "ferromagnetic", "kind_of_order_is_decided_in_this_method": false}, "notes_on_the_results": {"notes": ["Those differ slightly, which adds to the error of any difference between the runs, and can by itself fail a check.", "By an estimate from runs of rigid layers, the crystal would gain 2.5 meV/Å² by sliding its layers to another stacking.", "The crystal's moments died in the free layer, and its values are without them. A run can lose moments even where they would lower its energy, so the layer may still be magnetic.", "The shortest contact between the crystal's layers is Ba–Ba, which may be partly a chemical bond, unlike those in the van der Waals crystals of our tests.", "The remaining notes are on the crystal's structure and ground state.", "The crystal lies 8 meV per atom above another structure of this formula, one from OQMD in space group P4/nmm.", "The magnetic order is undecided, since no order with opposed spins was tried. DFT often gives a metal weak moments that the real one lacks, so this one's may not be real."]}, "run_times": {"this_property": ["r²SCAN+rVV10 single point, 13 runs (6 atoms, 1,183 k-points, spin-polarised): 27 s to 1.7 min each on 16 vCPUs (AMD EPYC), summing to 11 min.", "r²SCAN+rVV10 single point, 4 runs (6 atoms, 169 k-points, spin-polarised, cell with vacuum): 33 to 43 s each on 16 vCPUs (AMD EPYC), summing to 2.5 min.", "r²SCAN+rVV10 single point (6 atoms, 169 k-points, cell with vacuum): 16 s on 4 vCPUs (AMD EPYC).", "r²SCAN+rVV10 relaxation in a fixed cell, 4 runs (6 atoms, 169 k-points, cell with vacuum): from 23 s (3 steps) to 34 s (4 steps) on 16 vCPUs (AMD EPYC), summing to 1.8 min.", "r²SCAN+rVV10 single point with band energies (6 atoms, 169 k-points, bands at 77 k-points, cell with vacuum): 10 s on 16 vCPUs (AMD EPYC).", "Together these used 4.1 vCPU-hours."]}}